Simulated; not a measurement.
{"formula": "MgHfZr2N", "space_group": "P4/mmm", "property": "orbital make-up of the electronic states", "method": {"name": "r²SCAN, with Löwdin's projections of the states", "program": "our DFT code", "known_error": "In our tests on 61 crystals, our DFT code and VASP agreed within 0.05 eV on a centre and 1 point on a share nine times in ten, but another choice of orbitals often changes a share by 10 to 60% of itself, and typically moves a centre by 0.1 eV, or by 0.3 for an early metal's d and 0.7 for a metal's p."}, "notes": ["Our DFT code projects the states on free atoms' orbitals, made orthogonal by Löwdin's method, and our own script averages over energy, so counts and shares are approximate.", "A shell's centre is the mean energy of the middle 80% of its filled states, over all its element's atoms, and its marks are the means around their 10% and 90% points. Its count includes its share of the bonds, so a formally empty shell has one too.", "What a shell has below the lowest energy that is counted, as in the 2s bands of N, O and F, is left out, so its count can be short.", "Energies are from the Fermi level, and states are counted down to −12 eV. A shell may have gaps between its marks, so its centre is a mean and needn't be a level. Weight in a distant band can pull a mark far out, and the centre too.", "Densities of states are of both spins, and are converged to about 5%, except beside narrow peaks and in dips. Those at the Fermi level are averaged over about 0.1 eV, so beside a steep edge they take in its tail.", "The rest of the states lies in shells that aren't named, such as most elements' outer s, or in no orbital, as between the atoms. Most metals' empty p shells aren't projected on, so their neighbours' counts and shares take in part of that weight.", "These states are calculated without spin–orbit coupling, which would split Hf 5d."], "values": {"filled_shells": {"Hf 5d": {"electrons_per_atom": 3.0, "centre_eV": -2.06, "lower_mark_eV": -5.3, "upper_mark_eV": -0.4}, "Zr 4d": {"electrons_per_atom": 3.1, "centre_eV": -1.9, "lower_mark_eV": -5.1, "upper_mark_eV": -0.4}, "N 2p": {"electrons_per_atom": 4.1, "centre_eV": -5.12, "lower_mark_eV": -6.4, "upper_mark_eV": -3.6}}, "states_at_the_fermi_level_per_eV_per_atom": 0.54, "mean_states_per_eV_per_atom_in_ranges_from_the_fermi_level": {"−1.5 to 0 eV": 0.67, "−0.3 to 0 eV": 0.52, "0 to 0.3 eV": 0.49, "0 to 1.5 eV": 0.77}, "shares_at_the_fermi_level_percent": {"Zr 4d": 59, "Hf 5d": 26, "N 2p": 3, "the rest": 12}, "states_at_the_fermi_level_per_eV_per_atom_of_its_element": {"Hf 5d": 0.71, "Zr 4d": 0.8, "N 2p": 0.086}}, "structure": {"cell": {"a": 4.551, "c": 4.397}, "sites": [["Mg", "1a", 0, 0, 0], ["Hf", "1c", 0.5, 0.5, 0], ["Zr", "2e", 0, 0.5, 0.5], ["N", "1d", 0.5, 0.5, 0.5]], "relaxed_in": "r²SCAN", "starting_structure": "a calculated one from the Alexandria database"}, "ground_state": {"method": "r²SCAN", "program": "our DFT code", "energy_above_hull_meV_per_atom": 65, "magnetic_order": "none"}, "notes_on_the_results": {"notes": ["Within 1.5 eV of the Fermi level the density of states, per eV and atom and averaged over about 0.1 eV, is highest (1.15) at +0.70 eV. It stays above half of that from +0.38 to +1.38 eV. Within 1.5 eV of the Fermi level it is lowest (0.44) at +0.25 eV."]}, "run_times": {"this_property": ["Our DFT code, r²SCAN single point with density of states (5 atoms, 8×8×8 k-mesh, 15×15×15 k-mesh for the density of states): 28 s on 4 vCPUs (AMD EPYC)."]}}